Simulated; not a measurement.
{"formula": "Ca8Ir2Cu", "space_group": "Cm", "property": "relaxed structure and formation energy", "method": {"name": "r²SCAN", "program": "our DFT code", "known_error": "On alloys and other crystals with few anions or none in our tests, it missed measured formation enthalpies by 0.05 eV per atom and volumes by 1.5% on average. Its competing phases and elements may have used any of our builds. Put on one zero, their energies agreed within 0.13 meV per atom in nine of ten, but about one magnetic run in fifty ended in another state."}, "notes": ["A learned potential took the relaxation's first steps, and DFT finished it. No distortion of lower symmetry was looked for, except any that an order of spins or orbitals brings, so the crystal may be unstable against one.", "The values with spin–orbit coupling rest on a further run, with no atom moved. All the others leave it out. In our tests on six compounds, our DFT code and VASP differed by 0.01 eV per atom on average in the coupling's effect on the formation energy.", "The hull is built from a list of measured and predicted phases of these elements, in the same method. Most of those were relaxed by a learned potential and then loosely by DFT, which in a few left the potential's cell as it was.", "In our tests the cohesive energies of 22 transition metals missed by 0.4 eV per atom on average, and a compound carries its elements' errors in proportion.", "The states at the Fermi level are averaged over about 0.1 eV.", "A label such as Ca1 counts that element's sites, in the structure's order.", "The formation energy is relative to fcc Ca, fcc Ir and fcc Cu.", "Our list of phases has no other structure of this formula, so none was compared."], "values": {"formation_energy_eV_per_atom": -0.189, "energy_above_hull_meV_per_atom": 75, "cohesive_energy_eV_per_atom": 3.35, "band_gap_eV": 0.0, "states_at_fermi_level_per_eV_per_atom": 0.45, "unenhanced_sommerfeld_coefficient_mJ_per_K2_per_mol_of_atoms": 1.07, "density_g_per_cm3": 3.93, "volume_Å3_per_atom": 29.51, "magnetic_order": "none", "formation_energy_with_spin_orbit_eV_per_atom": -0.172, "band_gap_with_spin_orbit_eV": 0.0, "states_at_fermi_level_with_spin_orbit_per_eV_per_atom": 0.46, "dimensions_of_bonding": 3, "is_polar": true, "nearest_neighbours_Å": {"Ca–Ir": 2.86, "Ca–Cu": 3.13}, "neighbours": {"Ca1": "2 Ir at 2.98 Å, 1 Cu at 3.27 Å and 10 Ca at 3.48 to 4.02 Å", "Ca2": "2 Ir at 2.99 Å (106° apart), 1 Cu at 3.40 Å and 8 Ca at 3.56 to 3.92 Å", "Ca3": "2 Ir at 3.12 and 3.14 Å, 1 Cu at 3.14 Å and 8 Ca at 3.51 to 3.91 Å", "Ca4 and Ca5": "2 Ir at 2.86 to 2.91 Å, 1 Cu at 3.13 to 3.21 Å and 7 Ca at 3.32 to 3.69 Å", "Ir": "8 Ca at 2.86 to 3.14 Å [square antiprism]", "Cu": "8 Ca at 3.13 to 3.40 Å"}, "lowest_mixture_of_other_formulas": [{"formula": "Ca4Ir", "space_group": "I4_1/amd", "share_of_atoms": 0.455, "formation_energy_eV_per_atom": -0.276, "structure_is_by_analogy": true}, {"formula": "Ca3Ir", "space_group": "Pnma", "share_of_atoms": 0.364, "formation_energy_eV_per_atom": -0.327, "structure_is_from": "Alexandria"}, {"formula": "CaCu", "space_group": "P2_1/m", "share_of_atoms": 0.182, "formation_energy_eV_per_atom": -0.108, "structure_is_from": "the Materials Project"}], "energy_above_that_mixture_meV_per_atom": 75}, "structure": {"cell": {"a": 8.846, "b": 12.909, "c": 5.893, "beta": 105.29}, "sites": [["Ca", "2a", 0, 0, 0], ["Ca", "2a", 0.2501, 0, 0.5866], ["Ca", "4b", 0.1211, 0.2673, 0.7876], ["Ca", "4b", 0.3235, 0.3641, 0.3721], ["Ca", "4b", 0.423, 0.1365, 0.1933], ["Ir", "4b", 0.1253, 0.1854, 0.291], ["Cu", "2a", 0.6223, 0, 0.9415]], "relaxed_in": "r²SCAN", "before_relaxation": {"source": "a calculated one from the Alexandria database", "space_group": "Cm", "cell": {"a": 8.897, "b": 13.02, "c": 5.9, "beta": 105.62}, "sites": [["Ca", "2a", 0, 0, 0], ["Ca", "2a", 0.2483, 0, 0.5882], ["Ca", "4b", 0.1197, 0.2664, 0.7889], ["Ca", "4b", 0.3227, 0.3647, 0.3726], ["Ca", "4b", 0.4215, 0.136, 0.1953], ["Ir", "4b", 0.1241, 0.1855, 0.2924], ["Cu", "2a", 0.6192, 0, 0.9423]]}}, "notes_on_the_results": {"notes": ["No moments survive from a start with parallel spins."]}, "run_times": {"relaxation_and_ground_state": ["The learned potential PET-MAD, first guess at the structure, which DFT may not use (11 atoms): 12 s on 4 vCPUs (Intel Xeon).", "Our DFT code, r²SCAN single point, 2 runs (11 atoms): 23 s (96 k-points, light settings) and 57 s (30 k-points, spin-polarised) on 4 vCPUs (AMD EPYC).", "Our DFT code, r²SCAN single point, 2 runs (11 atoms): 14 s (96 k-points, spin-polarised, light settings) and 21 s (324 k-points) on 16 vCPUs (AMD EPYC).", "Our DFT code, r²SCAN relaxation (11 atoms, 135 k-points, 4 steps): 20 s on 16 vCPUs (AMD EPYC).", "Our DFT code, r²SCAN single point with band energies (11 atoms, 150 k-points, bands at 219 k-points): 49 s on 16 vCPUs (AMD EPYC).", "Our DFT code, r²SCAN single point with density of states (11 atoms, 75 k-points, 600-point k-mesh for the density of states): 34 s on 16 vCPUs (AMD EPYC).", "Our DFT code, r²SCAN+SOC single point with density of states (11 atoms, 75 k-points, 600-point k-mesh for the density of states): 81 s on 16 vCPUs (AMD EPYC).", "Together these used 65 vCPU-minutes."]}}